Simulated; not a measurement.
{"formula": "TlFePuO6", "space_group": "C2/c", "property": "electric field gradients and quadrupole couplings", "method": {"name": "r²SCAN+U (U = 2.5 eV on Fe and 1 eV on Pu)", "program": "dft", "known_error": "In our tests on 74 crystals, none a known magnet or with a U, 83 quadrupole couplings lay typically 10% from the measured ones, but small ones can be far off, and in four salts with nearly degenerate d orbitals Fe's Mössbauer splittings were mostly 1.6 to 3 times too large."}, "notes": ["The gradients are for atoms at rest. Vzz is the tensor's principal value of largest size. A coupling is the size of eQVzz/h, for the isotope's tabulated quadrupole moment Q (Stone, IAEA, INDC(NDS)-0833, 2021). A site's number counts its element's sites in the structure's order.", "Spin–orbit coupling is left out, which can move the gradients at and beside Tl and Pu. In our tests it moved some heavy elements' by next to nothing, and Bi's in Bi₂Se₃ by over half.", "We haven't compared a gradient at Tl with measurement, so the known error doesn't cover it.", "The gradients are those of the magnetic state, whose order, uneven filling of the orbitals or slight distortion can give a site a gradient or an asymmetry that the structure's symmetry forbids. Where it makes a site's atoms differ, the largest is given. An NQR line leaves out the hyperfine field of that order, which would split it.", "The remaining notes are on the crystal's structure and ground state.", "In our tests on oxides, the gap in r²SCAN with a U missed measured ones by 0.5 eV on average, and was about as often too wide as too narrow.", "With spin–orbit coupling a gap in r²SCAN+U is usually too narrow, so it needn't be nearer the real one than the gap without.", "r²SCAN+U can choose the wrong magnetic order, or give one to a crystal that really has none."], "caution": "Some of these results are doubtful; see the notes after them.", "values": {"sites": {"Tl": {"Vzz_1e21_V_per_m2": -44.6, "asymmetry": 0.11}, "Fe": {"Vzz_1e21_V_per_m2": 2.61, "asymmetry": 0.03}, "Pu": {"Vzz_1e21_V_per_m2": null}, "O1": {"Vzz_1e21_V_per_m2": -3.77, "asymmetry": 0.75, "Vzz_axis": "at 89° to its shortest bond (to Pu)", "isotope": "17O", "quadrupole_coupling_size_MHz": 2.34, "highest_NQR_line_MHz": 0.644}, "O2": {"Vzz_1e21_V_per_m2": 10.6, "asymmetry": 0.5, "Vzz_axis": "towards a neighbouring Tl", "isotope": "17O", "quadrupole_coupling_size_MHz": 6.58, "highest_NQR_line_MHz": 1.89}, "O3": {"Vzz_1e21_V_per_m2": -6.54, "asymmetry": 0.23, "Vzz_axis": "at 85° to its shortest bond (to Pu)", "isotope": "17O", "quadrupole_coupling_size_MHz": 4.05, "highest_NQR_line_MHz": 1.2}}}, "structure": {"cell": {"a": 5.579, "b": 9.018, "c": 9.53, "beta": 91.14}, "sites": [["Tl", "4a", 0, 0, 0], ["Fe", "4e", 0, 0.3086, 0.25], ["Pu", "4e", 0, 0.6494, 0.25], ["O", "8f", 0.1395, 0.4853, 0.1393], ["O", "8f", 0.1553, 0.1628, 0.128], ["O", "8f", 0.1803, 0.1981, 0.6427]], "relaxed_in": "r²SCAN+U (U = 2.5 eV on Fe and 1 eV on Pu)", "starting_structure": "a calculated one from the Alexandria database"}, "ground_state": {"method": "r²SCAN+U", "program": "dft", "energy_above_hull_meV_per_atom": 156, "magnetic_order": "antiferromagnetic"}, "notes_on_the_results": {"notes": ["In 10²¹ V/m², Vzz comes out as −34.3 (asymmetry 0.89) at Pu. That isn't given as a value, since the f shell may be partly filled, and this calculation can't be relied on for which of its orbitals are filled.", "By Löwdin's projections, O1's p orbital along the axis of Vzz holds 1.64 electrons, and the two across it 1.56 each on average; O2's p orbital along the axis of Vzz holds 1.49 electrons, and the two across it 1.72 each on average; O3's p orbital along the axis of Vzz holds 1.69 electrons, and the two across it 1.55 each on average. These counts move charge from anions to cations, so they compare only between sites with like neighbours, and to about 0.03 electron. In our tests such counts followed large changes of a gradient, but not always those of about 10%.", "Where the asymmetry is near 1, Vzz's sign and axis say little.", "The remaining notes are on the crystal's structure and ground state.", "The crystal's relaxation began in space group P-31c with 18 atoms in the primitive cell, and didn't keep that symmetry.", "The ground state's moments on plutonium are the spins alone, without the orbital moments that spin–orbit coupling brings. The real moments on plutonium, and their order, may be quite different, or they may vanish.", "The electrons with a U may settle in several states, and this is the lowest that a search found in this cell. An order of f orbitals can distort a crystal far more here than it really does.", "The ground state's band edges weren't searched for again with spin–orbit coupling, so its gap with that may be too wide."]}, "run_times": {"this_property": ["r²SCAN+U single point with electric field gradients (36 atoms, 90 k-points, spin-polarised): 65 s on 16 vCPUs (AMD EPYC).", "r²SCAN+U single point (36 atoms, 90 k-points, spin-polarised): 79 s on 16 vCPUs (AMD EPYC).", "Together these used 38 vCPU-minutes."]}}